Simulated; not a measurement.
{"formula": "VSb2", "space_group": "C2/m", "property": "magnetic moments under pressure", "method": {"name": "r²SCAN, from cells of slightly less and more volume with the shape and atoms relaxed, at 0 K", "program": "dft", "known_error": "In our tests of r²SCAN on three strongly magnetic metals, the net moment's fall with pressure was within 12% of the measured one in two of them, but three times too small in YFe₂, and in 29 crystals whose d ln m/d ln V was 1 or more, another meta-GGA found no magnetic order in half, and typically differed by a factor of two in the rest."}, "notes": ["The values leave out spin–orbit coupling."], "caution": "The crystal's structure or ground state is in some doubt; see the notes after the results.", "structure": {"cell": {"a": 10.068, "b": 3.597, "c": 8.104, "beta": 120.79}, "sites": [["V", "4i", 0.1507, 0, 0.1903], ["Sb", "4i", 0.1534, 0, 0.5423], ["Sb", "4i", 0.4054, 0, 0.1077]], "relaxed_in": "r²SCAN", "starting_structure": "a calculated one from the Open Quantum Materials Database"}, "values": {"log_moment_slope_with_log_volume": 12.2, "hydrostatic_bulk_modulus_GPa": 79.3}, "ground_state": {"method": "r²SCAN", "program": "dft", "energy_above_hull_meV_per_atom": 88, "magnetic_order": "antiferromagnetic"}, "notes_on_the_results": {"notes": ["With 2% less and more volume (steps of 0.02 in ln V), and the shape and atoms relaxed, in the same magnetic order, the pressure changes by +1.71 and −1.47 GPa, which is a bulk modulus of 79.3 GPa. Each 1% of volume changes a by 0.33%, b by 0.28% and c by 0.38%, and the angles too.", "The integral of the spin density's size, which is 0.31 μB per atom, changes by −24.11% when squeezed and by +24.69% when stretched, so d ln m/d ln V is 12.20.", "The remaining notes are on the crystal's structure and ground state.", "Another structure of this formula, one built by analogy with a form of CrSb₂, in space group Pnnm, lies 33 meV per atom below the crystal.", "Only some starts reach its moments, and DFT often gives such a metal moments that the real one lacks, so this one's may not be real."]}, "run_times": {"this_property": ["r²SCAN relaxation in a fixed cell, 8 runs (12 atoms, 336 k-points, spin-polarised): from 48 s (2 steps) to 3.1 min (5 steps) on 16 vCPUs (Intel Xeon), summing to 15 min."]}}